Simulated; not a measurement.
{"formula": "RbCu2H3", "space_group": "Cmcm", "property": "refractive index and optical absorption", "method": {"name": "r²SCAN by independent particles, moved to HSE06's gap, without excitons, local fields, phonons or spin–orbit coupling", "program": "dft", "known_error": "In our tests on 54 crystals with direct gaps over 1.2 eV, it missed the refractive index measured below the gap by 3% on average, while Abbe numbers were about a quarter too high, and absorption near the edge was often only half the measured."}, "notes": ["The onsets share the error of HSE06's gap. In our tests on 80 compounds of Cu or Ag, HSE06 missed the measured gap by 0.35 eV on average, and was usually too narrow.", "Coordinates of k are in the reciprocal axes of the conventional cell.", "The remaining notes are on the crystal's structure and ground state.", "The gap in r²SCAN is typically 20 to 30% too narrow, by our tests."], "structure": {"cell": {"a": 7.88, "b": 10.208, "c": 4.689}, "sites": [["Rb", "4c", 0, 0.1871, 0.25], ["Cu", "8e", 0.3441, 0, 0], ["H", "4c", 0, 0.5717, 0.25], ["H", "8g", 0.2342, 0.9207, 0.25]], "relaxed_in": "r²SCAN", "starting_structure": "a calculated one, made by putting other elements into a structure from the Materials Project or the Crystallography Open Database and relaxing it with the learned potential PET-OMat"}, "values": {"refractive_index_at_long_wavelengths": 2.1, "electronic_permittivity": 4.39, "refractive_index_at_589_nm": 2.28, "refractive_index_at_589_nm_by_polarisation": {"along a": 2.25, "along b": 1.96, "along c": 2.59}, "birefringence_at_long_wavelengths": 0.442, "birefringence_at_589_nm": 0.629, "abbe_number": 6.2, "onset_of_direct_absorption_at_1_per_μm_eV": 2.85, "onset_above_band_gap_eV": 0.12, "onset_of_direct_absorption_at_10_per_μm_eV": 3.13, "direct_absorption_at_589_nm_per_μm": 0, "efficiency_of_an_ideal_solar_cell_0.5_μm_thick_by_direct_absorption_percent": 6.0}, "ground_state": {"method": "r²SCAN", "program": "dft", "energy_above_hull_meV_per_atom": 37, "magnetic_order": "none"}, "notes_on_the_results": {"notes": ["Every transition is moved up by 0.82 eV, which makes the least direct gap 2.85 eV, as in HSE06. The band gap in HSE06 is 2.72 eV, and without phonons nothing is absorbed between the two.", "The transition across r²SCAN's least direct gap, at the zone-boundary point k = (0, 1, 0.5), is allowed: its Kane energy 2|p|²/m is 2.11 eV, as a mean over polarisations (0.00 along a, 0.09 along b and 6.2 along c). Several states lie at each end, and the Kane energy is summed over those at one end.", "Some polarisation reaches 1 per μm at 2.85 eV, and at 3.11 eV all of them do, a spread of 0.26 eV. By axis, it is first reached at 3.11 eV along a, 3.10 eV along b and 2.85 eV along c.", "Up to 10 eV, the mean ε₂, smoothed by 0.1 eV, has peaks of 6.5 at 3.8 eV, 4.3 at 4.8 eV, 3.7 at 5.9 eV and 3.3 at 9.0 eV.", "Sunlight (AM1.5G) offers 3.8 mA/cm² above the band gap of 2.72 eV, of which a film 500 nm thick on a mirror, with no reflection at its front, absorbs 2.7 by direct transitions. With only the radiative loss of a perfect absorber with that gap, a film's efficiency would be 6.0%."]}, "run_times": {"this_property": ["HSE06 single point with band energies (12 atoms, 54 k-points, bands at 8 k-points): 12 s on 16 vCPUs (AMD EPYC).", "r²SCAN single point with independent-particle optics (12 atoms, 90 k-points, 90 bands, k·p interpolation between the k-points): 84 s on 4 vCPUs (Intel Xeon).", "r²SCAN single point with independent-particle optics (12 atoms, 90 k-points, 1 k-point for the optics, 19 empty bands): 20 s on 4 vCPUs (Intel Xeon).", "Together these used 10 vCPU-minutes."]}}